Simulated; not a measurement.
{"formula": "BaTiO3", "space_group": "P4mm", "property": "point defect", "of": {"defect": "Ni on Ti's site"}, "method": {"name": "r²SCAN supercell at one k-point, searched from several starting structures in PBEsol, corrected for its size, and set against HSE06's band edges, with the energies of the states that are stable or nearly so from a larger supercell of 130 atoms", "program": "VASP 6.6.1, with our DFT code for the band edges and the permittivity, and pydefect 0.10.1 for the correction", "known_error": "Twenty-nine levels of Ti to Cu, nearly all in tetrahedral semiconductors, were 0.2 eV from measured ones on average, but both in gaps of over 3.5 eV were 0.8 too high; formation energies were 0.5 eV off for Schottky and Frenkel pairs, nearly all in halides, and a like calculation of neutral oxygen vacancies was 0.8 eV off; those tests had no larger supercell."}, "notes": ["Charges from 0 to −4 were calculated, in a supercell of 60 atoms whose images lie 9.8 Å apart. There, at one mean-value k-point, away from Γ, VASP relaxed 28 defect structures with PBEsol, and then, with r²SCAN, the best at each charge that the defect held. A relaxation stops, often at its first step in the second functional, once it is predicted to gain under 4 meV more in the first or 8 meV in the second, and that gain is counted. One that runs out of steps may have up to 50 meV left. The size correction (after Kumagai and Oba) uses a static permittivity taken as 21 to over 200 by axis. In our DFT code's perturbation theory with r²SCAN a polar vibration is imaginary, at 129i cm⁻¹, so the crystal has no static permittivity of its own, and that vibration is taken as real and very soft.", "Only the nearest neighbours are listed, so longer bonds may be left out. In such a compound of Ti, HSE06's gap may be too wide as well as too narrow, and the levels' depths err with it. The edges' error also passes into the formation energies of charged states, and of those with a shallow or localised carrier.", "The remaining notes are on the crystal's structure and ground state.", "The gap in r²SCAN is typically 20 to 30% too narrow, by our tests."], "caution": "Some of these results are doubtful; see the notes after them.", "structure": {"cell": {"a": 3.972, "c": 4.113}, "sites": [["Ba", "1a", 0, 0, 0], ["Ti", "1b", 0.5, 0.5, 0.4819], ["O", "1b", 0.5, 0.5, 0.0391], ["O", "2c", 0.5, 0, 0.5222]], "relaxed_in": "r²SCAN", "starting_structure": "a measured one from the Crystallography Open Database"}, "values": {"host_band_gap_eV": 3.31, "stable_charges": [0, -2], "further_charges_may_be_stable": true, "transition_levels": [{"charges": "0/-2", "above_valence_band_eV": 0.97, "below_conduction_band_eV": 2.34}], "formation_energy_with_fermi_level_at_valence_band_top_eV": {"0": 1.46, "-1": 2.45, "-2": 3.4}, "formation_energy_with_fermi_level_in_mid_gap_eV": 0.09, "growth_for_these_energies": {"favours_the_defect": "most", "chemical_potentials_from_elements_at_0_K_eV": {"Ni": -0.85, "Ti": -8.09}, "in_equilibrium_with": ["solid BaNiO₃ from the Materials Project"]}, "unpaired_electrons": {"0": 0, "-2": 2}, "capture_of_a_carrier": {"charge_before": 0, "captures": "electron", "zero_phonon_line_eV": 2.32, "relaxation_energy_eV": 1.17, "mean_phonon_energy_meV": 62, "huang_rhys_factor": 18.9, "classical_barrier_to_nonradiative_capture_eV": 0.28, "emission_peak_if_radiative_eV": 1.15, "emission_width_at_300_K_eV": 0.7}}, "ground_state": {"method": "r²SCAN", "program": "our DFT code", "energy_above_hull_meV_per_atom": 0, "magnetic_order": "none"}, "notes_on_the_results": {"notes": ["By its imaginary polar vibration the perfect crystal would distort at 0 K, and these numbers are for the undistorted form.", "Aligned by the mean electrostatic potential, HSE06's valence-band top lies 0.71 eV below r²SCAN's, and its conduction-band bottom 0.42 eV above r²SCAN's, whose gap is 2.18 eV with the supercell's settings. Unless it is said below, a deep level stays put while those edges move, so its depth changes by that edge's shift.", "With r²SCAN, VASP also relaxed the states that are stable or nearly so in a larger supercell, of 130 atoms whose images lie 12.6 Å apart, and corrected them likewise. That changed their energies by −0.01 eV at 0, +0.03 eV at −1 and +0.11 eV at −2. The results include those changes, while the structures, the relaxation that follows a capture and any other state's energy are the first cell's. Counting from the valence-band top, the first cell alone gave (0/−2) at 0.91 eV. A still larger cell might move the formation energy by up to as much again, either way.", "The level (0/−2) takes more than one electron at once, but there the charge −1 lies 0.02 eV higher, so near that a negative U isn't shown.", "At a charge of −2, with two unpaired electrons and 81% of the atoms' spin on one Ni, it has 6 O at 2.07 to 2.19 Å, where Ti had 6 O at 1.82 to 2.29 Å. At a charge of 0, it has 6 O at 1.87 to 2.10 Å, where Ti had 6 O at 1.82 to 2.29 Å.", "At a charge of 0 the defect can capture an electron from the conduction-band bottom, which frees 2.32 eV. The atoms then move, by 2.4 amu^½ Å in mass-weighted distance, and give 1.17 eV to phonons, so the emission peaks at 1.15 eV. Of that relaxation, 0.40 eV is the correction for the cell's size, mostly for the ions' polarisation beyond it. The motion and its forces are only those within the cell. By the forces that set off that motion, the phonons' mean energy is 62 meV, and so the Huang–Rhys factor is 19. That makes the band 0.64 eV wide at half its height in the cold, and 0.70 eV at 300 K. The two states' parabolas cross 0.28 eV up, which is the classical barrier to capture without light. Any error in HSE06's gap passes into these energies. This capture is at the level (0/−1), 0.99 eV above the valence-band top and 2.32 eV below the conduction-band bottom. That isn't among the levels above, since the state at a charge of −1 misses being stable by 0.02 eV where it comes nearest. In that state, with one unpaired electron and 72% of the atoms' spin on one Ni, it has 6 O at 1.94 to 2.26 Å, where Ti had 6 O at 1.82 to 2.29 Å. Stiff modes rule the phonons' mean energy, so the Huang–Rhys factor is a lower bound. This isn't the light of a transition within Ni's own d or f shells, which wasn't calculated. In our tests in GaN, this method's emission peaks were 0.15 to 0.9 eV too low.", "Where Ni has a partly filled d or f shell, its levels are less sure, since r²SCAN misplaces such a shell. No run was made at a positive charge, since the search stops where PBEsol shows no level of the defect's own for more holes, so such a state isn't ruled out.", "With the Fermi level at the valence-band top, the formation energy is 11.07 eV at a charge of −4. By these runs that charge is never stable, and in a larger cell the defect may not keep it.", "O₂ is taken as no richer than at 1000 K and 1 bar, and all else is at 0 K. With the Fermi level less than 1.61 eV below the conduction-band bottom its energy is below zero, so it would form until it had pushed the Fermi level back.", "Another form of this crystal is 2 meV per atom lower, so this one may be unstable to a distortion that this supercell can't hold."]}, "run_times": {"this_property": ["Our DFT code, r²SCAN single point (5 atoms, 128 k-points): 5 s on 4 vCPUs (AMD EPYC).", "Our DFT code, HSE06 single point (5 atoms, 128 k-points): 11 s on 16 vCPUs (AMD EPYC).", "Our DFT code, r²SCAN single point with band energies (5 atoms, 250 k-points, bands at 4 k-points): 5 s on 4 vCPUs (AMD EPYC).", "Our DFT code, r²SCAN DFPT Γ-point phonons, permittivity and Born charges with their ground state (5 atoms, 250 k-points, further k-points of its own for the field's response): 31 s on 4 vCPUs (Intel Xeon).", "pydefect, finite-size charge corrections, 30 runs: 2 to 3 s each on 4 vCPUs, summing to 69 s.", "Its runs, timed or not, include those on the perfect crystal, and any on an element, but not those behind its hull of competing phases."]}}